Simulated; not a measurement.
{"formula": "Hf4Co2Bi5", "space_group": "P2/m", "property": "magnetic ground state among collinear orders", "method": {"name": "r²SCAN+rVV10", "program": "dft", "known_error": "On metals of V to Ni other than oxides and halides in our tests, it told rightly whether a magnet has a net moment or is an antiferromagnet in 82 of 96, made strong magnets' net moments 14% too large on average, and gave moments to 13 of 22 that have no magnetic order. Its competing phases and elements may have used any of our builds. Put on one zero, their energies agreed within 0.13 meV per atom in nine of ten, but about one magnetic run in fifty ended in another state."}, "notes": ["The moments are spins alone, and a site's is that within a sphere whose radius is about 0.4 of its atom's shortest bond.", "The values with spin–orbit coupling rest on a further run, with no atom moved and the spins started along c. All the others leave it out.", "r²SCAN puts the magnetic metals Cr, Fe and Co too low in energy beside many of their compounds, so one that has been made can seem unstable, most of all where that element is among its competing phases.", "Plain r²SCAN's moments in the antiferromagnetic metals that we tested were about right where the measured ones are large, but 1 to 2 μB too high where those are about 2 μB or less. Plain r²SCAN also gives moments, small or large, to many metals that have no magnetic order."], "caution": "Some of these results are doubtful; see the notes after them.", "structure": {"cell": {"a": 8.516, "b": 3.351, "c": 11.299, "beta": 113.61}, "sites": [["Hf", "2m", 0.0416, 0, 0.7907], ["Hf", "2m", 0.202, 0, 0.5489], ["Co", "2n", 0.0163, 0.5, 0.6166], ["Bi", "1b", 0, 0.5, 0], ["Bi", "2n", 0.3008, 0.5, 0.3536], ["Bi", "2n", 0.3584, 0.5, 0.8067]], "relaxed_in": "r²SCAN+rVV10", "starting_structure": "a calculated one from the Alexandria database"}, "values": {"magnetic_order": "antiferromagnetic", "kind_of_order_is_decided_in_this_method": true, "net_moment_μB_per_formula_unit": 0.0, "site_moments_μB": {"Co": [0.64, -0.64]}, "with_spin_orbit": {"sizes_of_spin_moments_μB": {"Co": 0.67}}, "without_it_on_the_same_k_points": {"sizes_of_spin_moments_μB": {"Co": 0.61}}, "list_of_orders": [{"order": "the ground state's order (spins opposed in all of the Co–Co pairs at 2.52 Å, none at 8.11 Å and all at 8.73 Å)", "energy_meV_per_magnetic_atom": -4.4}, {"order": "spins opposed in all of the Co–Co pairs at 2.52 Å, none at 8.11 Å and none at 8.73 Å", "energy_meV_per_magnetic_atom": -3.4}, {"order": "spins opposed in all of the Co–Co pairs at 2.52 Å, all at 8.11 Å and all at 8.73 Å (0.4 μB on Co)", "energy_meV_per_magnetic_atom": -1.6}, {"order": "spins opposed in all of the Co–Co pairs at 2.52 Å, all at 8.11 Å and none at 8.73 Å (0.4 μB on Co)", "energy_meV_per_magnetic_atom": -0.8}, {"order": "no moments", "energy_meV_per_magnetic_atom": 0}]}, "ground_state": {"method": "r²SCAN+rVV10", "program": "dft", "energy_above_hull_meV_per_atom": 143}, "notes_on_the_results": {"notes": ["By their coarse meshes of k-points, the list's energies can be several meV off.", "Spins are opposed in all of the Co–Co pairs at 2.54 Å and in all at 3.35 Å. The spins form (112) layers 1.2 Å apart, two up and two down. DFT often gives a metal weak moments that the real one lacks, so this one's may not be real.", "This is the lowest state found from 18 collinear starts. The list's distances and energies, per Co, are from rougher runs with fewer k-points, on the structure relaxed from parallel spins. With the two compared states relaxed and with the full k-points, this state lies 6.9 meV per Co below the state without moments."]}}